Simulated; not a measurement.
{"material": "amorphous Zr₀.₇Al₀.₃O₁.₈₅ on Ge", "family": "amorphous insulators on silicon, germanium and other cubic channels", "design": {"channel": "Ge", "host": "Zr", "guest": "Al", "share": 0.3, "nitrogen": 0}, "what": "one cell of amorphous Zr₀.₇Al₀.₃O₁.₈₅", "formula": "Al12Zr28O74", "method": "Quenched from the melt with the learned potential PET-MAD, which also gave the vibrations, and relaxed with its cell in r²SCAN (our DFT code). The gap with vibrations is from one snapshot, so its difference from the gap at rest is noisy. A gap is at Γ. It passes over one filled level for every 20 anions, and up to as many empty ones that are spread over fewer than ten atoms. The optical permittivity is from r²SCAN in VASP.", "check_against_measurements": {"summary": "This method failed its check, against internal photoemission from one group on 12 channels and photoemission from seven groups on silicon. Between channels, a change in the insulator's conduction edge over the channel's valence edge was 0.68 eV off (root mean square), where 0.5 was allowed and predicting no change gives 0.70. A change of insulator was 0.69 eV off for electrons, against 0.64, and 0.87 for holes, against 0.92. Without silica, both were about twice as far off as predicting no change. Against internal photoemission, the conduction edges of insulators other than silica lay 0.5 eV too low on silicon, on average, and 0.5 eV too high on germanium. Barriers for holes were 0.7 eV too high on average, and Al₂O₃'s and HfO₂'s on silicon 0.9 to 2.3 eV too high. Nine of the alloy channels weren't compared, SiGe among them. The channel's gap, which the barrier for electrons subtracts, is unchecked, as are the density, the permittivity and the bonds.", "properties": {}}, "caveats": ["By our own rule, a cell is partly crystallised if its cations' strongest Bragg peak is over half a perfect crystal's. Glassy ones have 0.15 to 0.4 of it, and some lie between.", "The hybrid's gaps of these glasses can miss those of real films by about 2 eV either way. Silica's is 9.9 eV against a measured 8.9 (Afanas'ev and Stesmans, 2000)."], "quench_ps": 13.8, "partly_crystallised": false, "density_g_cm3": 4.796, "optical_permittivity_zz": 4.139, "gap_ev": {"r2scan": 4.426, "hse06": 5.537, "dielectric_dependent_pbe0": 6.225, "dielectric_dependent_pbe0_with_vibrations": 6.035}, "cations": {"Al": {"anions_around": 4.667, "median_bond_angstrom": 1.81}, "Zr": {"anions_around": 6.679, "median_bond_angstrom": 2.153}}, "largest_force_left_ev_angstrom": 0.03, "structure_from_learned_potential": {"lattice_angstrom": [[11.205, 0.0, 0.0], [0.0, 11.205, 0.0], [0.0, 0.0, 11.205]], "sites_fractional": [["O", 0.1973, 0.613, 0.7325], ["O", 0.9949, 0.917, 0.779], ["O", 0.2626, 0.8573, 0.7538], ["O", 0.3784, 0.3373, 0.0335], ["Zr", 0.7141, 0.7232, 0.8539], ["Zr", 0.8336, 0.3214, 0.0501], ["Al", 0.8951, 0.5436, 0.7518], ["Zr", 0.6986, 0.5931, 0.5856], ["O", 0.3391, 0.722, 0.5472], ["O", 0.5976, 0.8835, 0.7991], ["O", 0.1905, 0.187, 0.4385], ["Zr", 0.1054, 0.7558, 0.8087], ["O", 0.9206, 0.3975, 0.3783], ["O", 0.4222, 0.226, 0.4828], ["O", 0.4274, 0.4825, 0.3638], ["Zr", 0.0944, 0.2975, 0.3429], ["Al", 0.4658, 0.9119, 0.4175], ["O", 0.2389, 0.0368, 0.214], ["O", 0.476, 0.1772, 0.1851], ["Al", 0.4708, 0.7722, 0.9504], ["O", 0.3825, 0.703, 0.0587], ["Zr", 0.554, 0.0324, 0.8979], ["O", 0.9557, 0.1916, 0.9864], ["Zr", 0.7955, 0.2913, 0.4582], ["O", 0.3066, 0.9748, 0.4198], ["O", 0.0301, 0.9827, 0.5396], ["Zr", 0.3489, 0.1407, 0.3227], ["O", 0.7954, 0.9851, 0.5869], ["O", 0.2356, 0.0483, 0.6335], ["O", 0.2611, 0.2774, 0.2401], ["O", 0.158, 0.0687, 0.9561], ["O", 0.2057, 0.5006, 0.0716], ["O", 0.7424, 0.1091, 0.8545], ["Zr", 0.3235, 0.4365, 0.1899], ["O", 0.452, 0.9547, 0.5785], ["O", 0.0149, 0.4599, 0.8027], ["O", 0.4156, 0.9194, 0.9524], ["O", 0.3463, 0.4624, 0.7966], ["O", 0.2526, 0.2608, 0.6939], ["Zr", 0.9179, 0.8395, 0.629], ["Zr", 0.8824, 0.0165, 0.4163], ["Zr", 0.0924, 0.1511, 0.596], ["O", 0.3011, 0.4873, 0.5643], ["Zr", 0.6349, 0.0866, 0.2249], ["O", 0.051, 0.6195, 0.4331], ["O", 0.687, 0.2469, 0.1329], ["O", 0.1814, 0.4567, 0.3326], ["O", 0.7606, 0.2879, 0.6286], ["Zr", 0.3784, 0.6223, 0.7013], ["O", 0.7377, 0.5565, 0.7723], ["Zr", 0.3685, 0.2982, 0.8621], ["Zr", 0.8988, 0.0274, 0.885], ["Zr", 0.4015, 0.1293, 0.6427], ["O", 0.7754, 0.482, 0.1728], ["O", 0.9233, 0.699, 0.7629], ["O", 0.6167, 0.7672, 0.0083], ["O", 0.5773, 0.0923, 0.7075], ["Zr", 0.2279, 0.8776, 0.5701], ["Al", 0.4369, 0.7123, 0.2063], ["O", 0.7561, 0.3538, 0.9025], ["Zr", 0.1753, 0.4274, 0.7062], ["Zr", 0.6338, 0.5111, 0.2787], ["O", 0.7294, 0.9246, 0.2657], ["Al", 0.5283, 0.2888, 0.0839], ["O", 0.6053, 0.8384, 0.4552], ["O", 0.5423, 0.2273, 0.9296], ["O", 0.9575, 0.4548, 0.0473], ["Zr", 0.2411, 0.6062, 0.4217], ["O", 0.1806, 0.7914, 0.3954], ["O", 0.028, 0.6432, 0.1783], ["O", 0.1437, 0.8371, 0.1846], ["Zr", 0.7678, 0.8489, 0.0868], ["Al", 0.7203, 0.7775, 0.3501], ["O", 0.7968, 0.8783, 0.8982], ["O", 0.7222, 0.6264, 0.4142], ["Al", 0.2521, 0.8944, 0.2895], ["O", 0.9922, 0.9576, 0.2898], ["O", 0.5293, 0.5452, 0.6117], ["O", 0.8227, 0.678, 0.0016], ["O", 0.1672, 0.3345, 0.8992], ["Zr", 0.0709, 0.0438, 0.1375], ["Al", 0.0878, 0.1993, 0.8955], ["Zr", 0.6278, 0.9251, 0.6272], ["Al", 0.9832, 0.4919, 0.4869], ["Al", 0.2723, 0.9604, 0.8884], ["Zr", 0.1879, 0.6924, 0.0798], ["O", 0.5214, 0.4312, 0.1629], ["O", 0.6444, 0.4007, 0.4351], ["O", 0.1873, 0.833, 0.9561], ["O", 0.0844, 0.7757, 0.6163], ["Al", 0.0886, 0.4714, 0.9601], ["O", 0.8723, 0.5218, 0.593], ["O", 0.7524, 0.1455, 0.3622], ["Zr", 0.6682, 0.2571, 0.7759], ["O", 0.729, 0.7606, 0.6524], ["O", 0.4935, 0.684, 0.8225], ["O", 0.6412, 0.0013, 0.0614], ["O", 0.83, 0.7305, 0.225], ["O", 0.493, 0.2992, 0.7049], ["Al", 0.8854, 0.5912, 0.1195], ["O", 0.3718, 0.0985, 0.8319], ["O", 0.5835, 0.6814, 0.2466], ["O", 0.5156, 0.0463, 0.3531], ["O", 0.0222, 0.1956, 0.2133], ["Zr", 0.4599, 0.4002, 0.5154], ["O", 0.087, 0.6316, 0.9417], ["O", 0.3034, 0.6319, 0.2482], ["Zr", 0.0091, 0.7642, 0.3108], ["O", 0.872, 0.8196, 0.439], ["O", 0.9203, 0.9639, 0.0605], ["O", 0.4056, 0.8437, 0.28], ["O", 0.0765, 0.3828, 0.5574], ["O", 0.9523, 0.1841, 0.47], ["O", 0.016, 0.1588, 0.7623]]}, "structure_after_r2scan": {"lattice_angstrom": [[10.961, 0.031, 0.023], [0.031, 11.396, -0.082], [0.023, -0.082, 11.259]], "sites_fractional": [["O", 0.1968, 0.6118, 0.7288], ["O", 0.9958, 0.9166, 0.7768], ["O", 0.2633, 0.8589, 0.7546], ["O", 0.375, 0.3328, 0.0353], ["Zr", 0.7141, 0.7259, 0.8551], ["Zr", 0.8345, 0.3246, 0.0519], ["Al", 0.8961, 0.5471, 0.7513], ["Zr", 0.6992, 0.5967, 0.5862], ["O", 0.3444, 0.7184, 0.55], ["O", 0.5949, 0.8859, 0.8009], ["O", 0.1915, 0.1862, 0.4424], ["Zr", 0.106, 0.7551, 0.8073], ["O", 0.9182, 0.3972, 0.3785], ["O", 0.4255, 0.2248, 0.4836], ["O", 0.4295, 0.4853, 0.3675], ["Zr", 0.0958, 0.2994, 0.3504], ["Al", 0.4675, 0.9135, 0.4129], ["O", 0.2369, 0.0349, 0.2135], ["O", 0.476, 0.1779, 0.1865], ["Al", 0.4677, 0.779, 0.948], ["O", 0.3817, 0.7077, 0.0559], ["Zr", 0.5527, 0.0349, 0.8985], ["O", 0.9561, 0.191, 0.9927], ["Zr", 0.7962, 0.2889, 0.4584], ["O", 0.3037, 0.9747, 0.4175], ["O", 0.0289, 0.981, 0.5405], ["Zr", 0.3471, 0.1395, 0.3239], ["O", 0.7929, 0.9834, 0.586], ["O", 0.2359, 0.0455, 0.6347], ["O", 0.2594, 0.2763, 0.2438], ["O", 0.152, 0.0667, 0.9552], ["O", 0.2078, 0.5014, 0.0693], ["O", 0.7454, 0.1058, 0.8528], ["Zr", 0.321, 0.4347, 0.1902], ["O", 0.4496, 0.9559, 0.5748], ["O", 0.0159, 0.4606, 0.7996], ["O", 0.4123, 0.9243, 0.9542], ["O", 0.346, 0.46, 0.7963], ["O", 0.2489, 0.2601, 0.6907], ["Zr", 0.9192, 0.8403, 0.6273], ["Zr", 0.8808, 0.0144, 0.4169], ["Zr", 0.0907, 0.1457, 0.5989], ["O", 0.302, 0.4864, 0.5633], ["Zr", 0.6366, 0.0874, 0.2232], ["O", 0.0511, 0.6211, 0.4296], ["O", 0.6888, 0.2476, 0.1341], ["O", 0.1822, 0.4577, 0.3339], ["O", 0.76, 0.2882, 0.628], ["Zr", 0.3804, 0.6178, 0.7021], ["O", 0.7369, 0.5613, 0.7736], ["Zr", 0.3677, 0.2985, 0.8628], ["Zr", 0.9023, 0.0246, 0.8886], ["Zr", 0.401, 0.1308, 0.6427], ["O", 0.7737, 0.4844, 0.1725], ["O", 0.9239, 0.7003, 0.7617], ["O", 0.6144, 0.7728, 0.0094], ["O", 0.5771, 0.0903, 0.7074], ["Zr", 0.2335, 0.8759, 0.5696], ["Al", 0.4383, 0.7133, 0.2021], ["O", 0.7584, 0.3504, 0.9022], ["Zr", 0.1754, 0.4269, 0.7], ["Zr", 0.631, 0.5113, 0.2821], ["O", 0.728, 0.9238, 0.2649], ["Al", 0.5279, 0.2868, 0.0857], ["O", 0.6057, 0.8385, 0.4536], ["O", 0.5433, 0.2267, 0.9307], ["O", 0.9565, 0.4583, 0.0432], ["Zr", 0.248, 0.6066, 0.4195], ["O", 0.1857, 0.7893, 0.3957], ["O", 0.0283, 0.641, 0.1773], ["O", 0.1454, 0.8307, 0.1859], ["Zr", 0.7687, 0.85, 0.0876], ["Al", 0.7201, 0.7757, 0.3489], ["O", 0.7998, 0.8779, 0.9012], ["O", 0.7226, 0.6266, 0.4152], ["Al", 0.2506, 0.8942, 0.2883], ["O", 0.9963, 0.9598, 0.2917], ["O", 0.5317, 0.5382, 0.6149], ["O", 0.8228, 0.6803, 0.0023], ["O", 0.166, 0.332, 0.9002], ["Zr", 0.0657, 0.0531, 0.142], ["Al", 0.0864, 0.1993, 0.897], ["Zr", 0.625, 0.9235, 0.6286], ["Al", 0.9819, 0.4961, 0.4821], ["Al", 0.2668, 0.9601, 0.8895], ["Zr", 0.1875, 0.691, 0.0771], ["O", 0.5198, 0.4279, 0.1646], ["O", 0.6451, 0.4005, 0.4347], ["O", 0.1823, 0.833, 0.9557], ["O", 0.0877, 0.7758, 0.6147], ["Al", 0.0905, 0.4723, 0.9567], ["O", 0.8739, 0.5258, 0.5934], ["O", 0.7525, 0.1439, 0.3626], ["Zr", 0.6717, 0.2528, 0.7765], ["O", 0.727, 0.762, 0.6526], ["O", 0.4938, 0.687, 0.8226], ["O", 0.6421, 0.004, 0.0598], ["O", 0.8296, 0.7308, 0.2247], ["O", 0.4939, 0.2958, 0.7068], ["Al", 0.883, 0.5923, 0.1184], ["O", 0.3689, 0.1012, 0.8318], ["O", 0.5849, 0.679, 0.247], ["O", 0.5147, 0.045, 0.3498], ["O", 0.0155, 0.2008, 0.221], ["Zr", 0.463, 0.3965, 0.5147], ["O", 0.0899, 0.6299, 0.9373], ["O", 0.3079, 0.6285, 0.2454], ["Zr", 0.0114, 0.7621, 0.3096], ["O", 0.8725, 0.8203, 0.4364], ["O", 0.9192, 0.9674, 0.0651], ["O", 0.4069, 0.8428, 0.2776], ["O", 0.0768, 0.3875, 0.5502], ["O", 0.9523, 0.1825, 0.4735], ["O", 0.0137, 0.1566, 0.7652]]}, "run_times": ["r²SCAN and HSE06 on the channel's crystal in our DFT code (8 atoms): 44 s on 16 vCPUs (Intel Xeon).", "melt, quench and vibrations of the glass with PET-MAD, 6 runs (114 atoms): 1,701 to 1,749 s each on 4 vCPUs (AMD EPYC).", "r²SCAN relaxation of the glass in our DFT code, 6 runs (114 atoms): 88 to 669 s each on 16 vCPUs (AMD EPYC).", "levels of the glass in our DFT code, once with HSE06 and twice with dielectric-dependent PBE0, 6 runs (114 atoms): 209 to 320 s each on 16 vCPUs (AMD EPYC).", "melt and quench of the insulator on the channel with PET-MAD, 10 runs (235 atoms): 766 to 2,426 s each on 16 vCPUs (AMD EPYC, Intel Xeon).", "r²SCAN relaxation of the stack in our DFT code, 10 runs (235 atoms): 238 to 971 s each on 16 vCPUs (AMD EPYC, Intel Xeon)."]}